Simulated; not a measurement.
{"formula": "C6H13CdNO9", "space_group": "P2_1", "property": "orbital make-up of the electronic states", "method": {"name": "r²SCAN+rVV10, with Löwdin's projections of the states", "program": "our DFT code", "known_error": "In our tests on 61 crystals, our DFT code and VASP agreed within 0.05 eV on a centre and 1 point on a share nine times in ten, but another choice of orbitals often changes a share by 10 to 60% of itself, and typically moves a centre by 0.1 eV, or by 0.3 for an early metal's d and 0.7 for a metal's p."}, "notes": ["Our DFT code projects the states on free atoms' orbitals, made orthogonal by Löwdin's method, and our own script averages over energy, so counts and shares are approximate.", "A shell's centre is the mean energy of the middle 80% of its filled states, over all its element's atoms, and its marks are the means around their 10% and 90% points. Its count includes its share of the bonds, so a formally empty shell has one too.", "What a shell has below the lowest energy that is counted, as in the 2s bands of N, O and F, is left out, so its count can be short.", "In our tests against measurement (in arXiv:1505.05245 and arXiv:2007.11150), r²SCAN put the d states of Zn and Cd 1.6 to 3.2 eV too high.", "Energies are from the valence-band top, and states are counted down to −12 eV, or −17 for Cd 4d. A shell may have gaps between its marks, so its centre is a mean and needn't be a level. Weight in a distant band can pull a mark far out, and the centre too.", "The shares of the highest filled and the lowest empty state are means over any states that are degenerate with them. Those within 0.3 eV can differ, since a flatter band nearby can outweigh that state.", "The rest of the states lies in shells that aren't named, such as most elements' outer s, or in no orbital, as between the atoms. At the lowest empty state it is so large that the named shells are a poor description. Most metals' empty p shells aren't projected on, so their neighbours' counts and shares take in part of that weight.", "The remaining notes are on the crystal's structure and ground state.", "The gap in r²SCAN+rVV10 is typically 20 to 30% too narrow, by our tests."], "values": {"filled_shells": {"N 2p": {"electrons_per_atom": 4.2, "centre_eV": -6.99, "lower_mark_eV": -7.8, "upper_mark_eV": -4.8}, "H 1s": {"electrons_per_atom": 0.5, "centre_eV": -6.1, "lower_mark_eV": -8.2, "upper_mark_eV": -3.0}, "Cd 4d": {"electrons_per_atom": 10.0, "centre_eV": -5.77, "lower_mark_eV": -6.8, "upper_mark_eV": -4.0}, "C 2p": {"electrons_per_atom": 2.3, "centre_eV": -5.11, "lower_mark_eV": -8.8, "upper_mark_eV": -1.9}, "O 2p": {"electrons_per_atom": 4.8, "centre_eV": -3.19, "lower_mark_eV": -7.3, "upper_mark_eV": -0.5}}, "shares_within_0.3_eV_of_the_valence_band_top_percent": {"O 2p": 82, "C 2p": 9, "Cd 4d": 4, "H 1s": 1, "N 2p": 1, "the rest": 3}, "shares_within_0.3_eV_of_the_conduction_band_bottom_percent": {"C 2p": 42, "O 2p": 29, "H 1s": 11, "the rest": 18}, "shares_of_the_highest_filled_state_percent": {"O 2p": 76, "C 2p": 13, "Cd 4d": 5, "H 1s": 2, "N 2p": 1, "the rest": 3}, "shares_of_the_lowest_empty_state_percent": {"H 1s": 23, "C 2p": 10, "O 2p": 9, "the rest": 58}}, "structure": {"cell": {"a": 6.899, "b": 8.326, "c": 9.639, "beta": 110.02}, "sites": [["N", "2a", 0.0049, 0.0105, 0.2723], ["H", "2a", 0.0693, 0.049, 0.3814], ["H", "2a", 0.0688, 0.6069, 0.7899], ["H", "2a", 0.1218, 0.9736, 0.2374], ["H", "2a", 0.0998, 0.4185, 0.7343], ["H", "2a", 0.0879, 0.6998, 0.107], ["H", "2a", 0.1271, 0.5293, 0.3671], ["H", "2a", 0.1188, 0.7228, 0.5224], ["H", "2a", 0.2372, 0.3571, 0.3184], ["H", "2a", 0.2362, 0.7951, 0.674], ["H", "2a", 0.3723, 0.1692, 0.183], ["H", "2a", 0.441, -0.0078, 0.5755], ["H", "2a", 0.4617, 0.6822, 0.4472], ["H", "2a", 0.459, 0.5989, 0.6852], ["Cd", "2a", 0.4175, 0.8757, 0.0633], ["C", "2a", 0.032, 0.9457, 0.8492], ["C", "2a", 0.1669, 0.4732, 0.2778], ["C", "2a", 0.2988, 0.1877, 0.6431], ["C", "2a", 0.3166, 0.5804, 0.2348], ["C", "2a", 0.3748, 0.5017, 0.1102], ["C", "2a", 0.4902, 0.1079, 0.6293], ["O", "2a", 0.073, 0.0292, 0.9645], ["O", "2a", 0.155, 0.8388, 0.8349], ["O", "2a", 0.1301, 0.1477, 0.5476], ["O", "2a", 0.2183, 0.7321, 0.184], ["O", "2a", 0.2592, 0.7458, 0.5891], ["O", "2a", 0.311, 0.2927, 0.7405], ["O", "2a", 0.4082, 0.0696, 0.2407], ["O", "2a", 0.3812, 0.3518, 0.102], ["O", "2a", 0.4233, 0.592, 0.0218]], "relaxed_in": "r²SCAN+rVV10", "starting_structure": "a measured one from the Crystallography Open Database"}, "ground_state": {"method": "r²SCAN+rVV10", "program": "our DFT code", "energy_above_hull_meV_per_atom": 82, "magnetic_order": "none"}, "run_times": {"this_property": ["Our DFT code, r²SCAN+rVV10 single point with density of states (60 atoms, 36 k-points, 378-point k-mesh for the density of states): 3.1 min on 16 vCPUs (AMD EPYC)."]}}